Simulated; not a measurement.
{"series": "Ions by the loss of F from MoF3Clₙ, in the gas", "what_changes": "the number of Cl ligands, n", "about": "These values are gathered from the members' own records, and the series may have further members that aren't given here. A pair of members is compared in the methods that have both. The methods disagree on it if two put it in opposite orders, each by more than any stated margin, and it's otherwise too close to tell if one is within that margin. Signs are counted likewise. A percentage is null where the mean size is within the margin. Agreement between methods doesn't show that they're right.", "quantities": [{"quantity": "the threshold at 0 K of dissociative attachment, with the electron on what is lost, in eV", "methods_and_checks": ["A threshold is the least energy that an electron has to bring for the parts at rest, with no barrier or resonance calculated, and a negative one means that the step gives out energy. Single points in PySCF, in a triple-zeta basis with diffuse functions (quadruple zeta for CCSD(T)), on ωB97X-D3(BJ) structures, with a shared spin–orbit shift and, unless the value is vertical, zero-point energy. A member may never have been made. Each ion has the lowest form that any start reached. Other isomers weren't searched for, and may lie lower. Thresholds of attachment aren't checked against measurements."], "members": [{"member": "e⁻ + MoF3 → MoF2 + F⁻", "ωB97M-V": 2.11, "PBE0-D3(BJ)": 2.11, "r²SCAN-D4": 2.19, "B2GP-PLYP-D3(BJ)": 2.07, "CCSD(T)": 2.07}, {"member": "e⁻ + MoF3Cl → MoF2Cl + F⁻", "ωB97M-V": 1.2, "PBE0-D3(BJ)": 1.28, "r²SCAN-D4": 1.5, "B2GP-PLYP-D3(BJ)": 1.22, "CCSD(T)": 1.17}, {"member": "e⁻ + MoF3Cl2 → MoF2Cl2 + F⁻", "ωB97M-V": 0.26, "PBE0-D3(BJ)": 0.37, "r²SCAN-D4": 0.7, "B2GP-PLYP-D3(BJ)": 0.36, "CCSD(T)": 0.36}, {"member": "e⁻ + MoF3Cl3 → MoF2Cl3 + F⁻", "ωB97M-V": -0.57, "PBE0-D3(BJ)": -0.31, "r²SCAN-D4": 0.18, "B2GP-PLYP-D3(BJ)": -0.18, "CCSD(T)": -0.32}], "agreement": {"margin": 0.05, "all methods": {"on_each_member's_sign": {"agree": 3, "disagree": 1}, "on_each_pair's_order": {"agree": 6, "disagree": 0}}, "PBE0-D3(BJ) against ωB97M-V": {"on_each_member's_sign": {"agree": 4, "disagree": 0}, "on_each_pair's_order": {"agree": 6, "disagree": 0}, "mean_difference": 0.113, "mean_absolute_difference_as_percent_of_the_mean_size": 10.9, "mean_absolute_difference_in_changes_between_members_as_percent_of_their_mean_size": 9.0}, "r²SCAN-D4 against ωB97M-V": {"on_each_member's_sign": {"agree": 3, "disagree": 1}, "on_each_pair's_order": {"agree": 6, "disagree": 0}, "mean_difference": 0.393, "mean_absolute_difference_as_percent_of_the_mean_size": 37.9, "mean_absolute_difference_in_changes_between_members_as_percent_of_their_mean_size": 23.9}, "B2GP-PLYP-D3(BJ) against ωB97M-V": {"on_each_member's_sign": {"agree": 4, "disagree": 0}, "on_each_pair's_order": {"agree": 6, "disagree": 0}, "mean_difference": 0.117, "mean_absolute_difference_as_percent_of_the_mean_size": 13.3, "mean_absolute_difference_in_changes_between_members_as_percent_of_their_mean_size": 15.3}, "CCSD(T) against ωB97M-V": {"on_each_member's_sign": {"agree": 4, "disagree": 0}, "on_each_pair's_order": {"agree": 6, "disagree": 0}, "mean_difference": 0.07, "mean_absolute_difference_as_percent_of_the_mean_size": 10.1, "mean_absolute_difference_in_changes_between_members_as_percent_of_their_mean_size": 11.1}}}, {"quantity": "the threshold at 0 K of dissociative ionisation, in eV", "methods_and_checks": ["A threshold is the least energy that an electron has to bring for the parts at rest, with no barrier or resonance calculated, and a negative one means that the step gives out energy. Single points in PySCF, in a triple-zeta basis with diffuse functions (quadruple zeta for CCSD(T)), on ωB97X-D3(BJ) structures, with a shared spin–orbit shift and, unless the value is vertical, zero-point energy. A member may never have been made. Each ion has the lowest form that any start reached. Other isomers weren't searched for, and may lie lower. The check that follows covers only the members that are marked as within it. On 16 measured thresholds of dissociative ionisation (of halomethanes, three hydrides and three carbonyls), ωB97M-V is off by a mean of 0.25 eV (2.1%), which passes the limit of 3% that was set beforehand, as do its trends."], "members": [{"member": "e⁻ + MoF3 → MoF2⁺ + F + 2 e⁻", "ωB97M-V": 14.12, "PBE0-D3(BJ)": 14.11, "r²SCAN-D4": 14.36, "B2GP-PLYP-D3(BJ)": 14.18, "CCSD(T)": 14.26}, {"member": "e⁻ + MoF3Cl → MoF2Cl⁺ + F + 2 e⁻", "ωB97M-V": 13.82, "PBE0-D3(BJ)": 13.74, "r²SCAN-D4": 13.83, "B2GP-PLYP-D3(BJ)": 13.75, "CCSD(T)": 13.77}, {"member": "e⁻ + MoF3Cl2 → MoF2Cl2⁺ + F + 2 e⁻", "ωB97M-V": 12.78, "PBE0-D3(BJ)": 12.65, "r²SCAN-D4": 12.81, "B2GP-PLYP-D3(BJ)": 12.66, "CCSD(T)": 12.76}, {"member": "e⁻ + MoF3Cl3 → MoF2Cl3⁺ + F + 2 e⁻", "ωB97M-V": 12.33, "PBE0-D3(BJ)": 12.27, "r²SCAN-D4": 12.5, "B2GP-PLYP-D3(BJ)": 12.3, "CCSD(T)": 12.36}], "agreement": {"margin": 0.05, "all methods": {"on_each_member's_sign": {"agree": 4, "disagree": 0}, "on_each_pair's_order": {"agree": 6, "disagree": 0}}, "PBE0-D3(BJ) against ωB97M-V": {"on_each_member's_sign": {"agree": 4, "disagree": 0}, "on_each_pair's_order": {"agree": 6, "disagree": 0}, "mean_difference": -0.07, "mean_absolute_difference_as_percent_of_the_mean_size": 0.5, "mean_absolute_difference_in_changes_between_members_as_percent_of_their_mean_size": 5.9}, "r²SCAN-D4 against ωB97M-V": {"on_each_member's_sign": {"agree": 4, "disagree": 0}, "on_each_pair's_order": {"agree": 6, "disagree": 0}, "mean_difference": 0.113, "mean_absolute_difference_as_percent_of_the_mean_size": 0.8, "mean_absolute_difference_in_changes_between_members_as_percent_of_their_mean_size": 12.9}, "B2GP-PLYP-D3(BJ) against ωB97M-V": {"on_each_member's_sign": {"agree": 4, "disagree": 0}, "on_each_pair's_order": {"agree": 6, "disagree": 0}, "mean_difference": -0.04, "mean_absolute_difference_as_percent_of_the_mean_size": 0.5, "mean_absolute_difference_in_changes_between_members_as_percent_of_their_mean_size": 9.0}, "CCSD(T) against ωB97M-V": {"on_each_member's_sign": {"agree": 4, "disagree": 0}, "on_each_pair's_order": {"agree": 6, "disagree": 0}, "mean_difference": 0.025, "mean_absolute_difference_as_percent_of_the_mean_size": 0.5, "mean_absolute_difference_in_changes_between_members_as_percent_of_their_mean_size": 9.7}}}, {"quantity": "the threshold at 0 K of dissociative attachment, with the electron on what remains, in eV", "methods_and_checks": ["A threshold is the least energy that an electron has to bring for the parts at rest, with no barrier or resonance calculated, and a negative one means that the step gives out energy. Single points in PySCF, in a triple-zeta basis with diffuse functions (quadruple zeta for CCSD(T)), on ωB97X-D3(BJ) structures, with a shared spin–orbit shift and, unless the value is vertical, zero-point energy. A member may never have been made. Each ion has the lowest form that any start reached. Other isomers weren't searched for, and may lie lower. Thresholds of attachment aren't checked against measurements."], "members": [{"member": "e⁻ + MoF3 → MoF2⁻ + F", "note": "The quartet of MoF2⁻ lies too close to its sextet to be sure of its spin.", "ωB97M-V": 4.16, "PBE0-D3(BJ)": 3.94, "r²SCAN-D4": 4.14, "B2GP-PLYP-D3(BJ)": 4.07, "CCSD(T)": 3.99}, {"member": "e⁻ + MoF3Cl → MoF2Cl⁻ + F", "ωB97M-V": 2.85, "PBE0-D3(BJ)": 2.85, "r²SCAN-D4": 3.18, "B2GP-PLYP-D3(BJ)": 2.89, "CCSD(T)": 2.77}, {"member": "e⁻ + MoF3Cl2 → MoF2Cl2⁻ + F", "note": "CCSD(T) is unsure, since its triples move it by 0.79 eV for this value.", "ωB97M-V": 0.9, "PBE0-D3(BJ)": 1.1, "r²SCAN-D4": 1.65, "B2GP-PLYP-D3(BJ)": 1.19, "CCSD(T)": 1.04}, {"member": "e⁻ + MoF3Cl3 → MoF2Cl3⁻ + F", "note": "ωB97M-V is 0.38 eV from CCSD(T) for this value, so the main value is unsure. CCSD(T) is unsure, since its triples move it by 1.20 eV for this value.", "ωB97M-V": -1.36, "PBE0-D3(BJ)": -0.95, "r²SCAN-D4": -0.14, "B2GP-PLYP-D3(BJ)": -0.67, "CCSD(T)": -0.99}], "agreement": {"margin": 0.05, "all methods": {"on_each_member's_sign": {"agree": 4, "disagree": 0}, "on_each_pair's_order": {"agree": 6, "disagree": 0}}, "PBE0-D3(BJ) against ωB97M-V": {"on_each_member's_sign": {"agree": 4, "disagree": 0}, "on_each_pair's_order": {"agree": 6, "disagree": 0}, "mean_difference": 0.0975, "mean_absolute_difference_as_percent_of_the_mean_size": 9.0, "mean_absolute_difference_in_changes_between_members_as_percent_of_their_mean_size": 11.3}, "r²SCAN-D4 against ωB97M-V": {"on_each_member's_sign": {"agree": 4, "disagree": 0}, "on_each_pair's_order": {"agree": 6, "disagree": 0}, "mean_difference": 0.57, "mean_absolute_difference_as_percent_of_the_mean_size": 25.0, "mean_absolute_difference_in_changes_between_members_as_percent_of_their_mean_size": 22.4}, "B2GP-PLYP-D3(BJ) against ωB97M-V": {"on_each_member's_sign": {"agree": 4, "disagree": 0}, "on_each_pair's_order": {"agree": 6, "disagree": 0}, "mean_difference": 0.233, "mean_absolute_difference_as_percent_of_the_mean_size": 12.0, "mean_absolute_difference_in_changes_between_members_as_percent_of_their_mean_size": 14.0}, "CCSD(T) against ωB97M-V": {"on_each_member's_sign": {"agree": 4, "disagree": 0}, "on_each_pair's_order": {"agree": 6, "disagree": 0}, "mean_difference": 0.065, "mean_absolute_difference_as_percent_of_the_mean_size": 8.2, "mean_absolute_difference_in_changes_between_members_as_percent_of_their_mean_size": 9.9}}}]}